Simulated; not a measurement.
{"formula": "LaAmZr2O7", "space_group": "Imma", "property": "magnetic ground state among collinear orders", "method": {"name": "r²SCAN", "program": "dft", "known_error": "On compounds of Ce, Yb and the actinides in our tests, it told rightly whether a magnet has a net moment or is an antiferromagnet in 29 of 41, and gave moments to 30 of 43 that have no magnetic order."}, "notes": ["The moments are spins alone, and a site's is that within a sphere whose radius is about 0.4 of its atom's shortest bond.", "A label such as O1 counts that element's sites, in the structure's order.", "The values with spin–orbit coupling rest on a further run, with no atom moved and the spins started along c. All the others leave it out.", "Nearly all the compounds of Am from which the hull is built are copies of like elements' compounds, so a missing competing phase is likelier than usual.", "A partly filled 5f shell has several states in r²SCAN, and a calculation can end in one that is up to 0.1 eV per atom above the lowest, with another gap and another ranking of the magnetic orders. In our tests against measurement, r²SCAN bound trivalent americium too weakly, by about 0.8 eV for each Am atom, and tetravalent by 0.4. So it can make americium divalent where it really isn't.", "The moments on americium are the spins alone, without the orbital moment. In trivalent americium, the usual kind, the orbital moment cancels the spin, so americium may really have no moment.", "r²SCAN puts the filled 5f levels of americium too high and the empty ones too low, so the real gap may be much wider than r²SCAN's, as it was by 1.5 to 2 eV in our tests of three dioxides.", "With spin–orbit coupling a gap in r²SCAN is usually too narrow, so it needn't be nearer the real one than the gap without."], "caution": "Some of these results are doubtful; see the notes after them.", "values": {"magnetic_order": "ferromagnetic", "kind_of_order_is_decided_in_this_method": false, "net_moment_μB_per_formula_unit": 6.0, "magnetisation_T": 0.45, "site_moments_μB": {"Am": 5.39, "O1": -0.03}, "with_spin_orbit": {"sizes_of_spin_moments_μB": {"Am": 5.22}, "net_spin_moment_μB_per_formula_unit": 5.85}, "without_it_on_the_same_k_points": {"sizes_of_spin_moments_μB": {"Am": 5.39}, "net_spin_moment_μB_per_formula_unit": 6.0}, "list_of_orders": [{"order": "parallel spins", "energy_meV_per_magnetic_atom": 0}, {"order": "spins opposed in none of the Am–Am pairs at 3.79 Å and half at 6.58 Å", "energy_meV_per_magnetic_atom": 0.2}, {"order": "spins opposed in none of the Am–Am pairs at 3.79 Å and all at 6.58 Å", "energy_meV_per_magnetic_atom": 0.4}, {"order": "spins opposed in half of the Am–Am pairs at 3.79 Å and none at 6.58 Å", "energy_meV_per_magnetic_atom": 3.7}, {"order": "spins opposed in all of the Am–Am pairs at 3.79 Å and all at 6.58 Å", "energy_meV_per_magnetic_atom": 6.7}]}, "structure": {"cell": {"a": 7.59, "b": 7.594, "c": 10.741}, "sites": [["La", "4a", 0, 0, 0], ["Am", "4c", 0.25, 0.25, 0.25], ["Zr", "4b", 0, 0, 0.5], ["Zr", "4d", 0.25, 0.25, 0.75], ["O", "4e", 0, 0.25, 0.1307], ["O", "4e", 0, 0.25, 0.4158], ["O", "4e", 0, 0.25, 0.8328], ["O", "16j", 0.2081, 0.041, 0.6255]], "relaxed_in": "r²SCAN", "starting_structure": "a guess, made by putting other elements into another crystal's structure, with its cell estimated from like compounds, by learned potentials and a fit to DFT's volumes"}, "ground_state": {"method": "r²SCAN", "program": "dft", "energy_above_hull_meV_per_atom": 2}, "notes_on_the_results": {"notes": ["By their coarse meshes of k-points, the list's energies can be several meV off.", "The magnetic order is undecided, since the lowest states are too close to rank with confidence. One of them has opposed spins and no net moment, and the values are for another.", "This is the lowest state found from eight collinear starts. The list's distances and energies, per Am, are from rougher runs with fewer k-points, on the structure relaxed from parallel spins. With the full k-points, and relaxed only where that promised a gain, the best other state lies 0.3 meV per Am higher. In the rougher runs, an opposed order at +3.8 meV per Am has a gap in r²SCAN that is 0.15 eV wider than parallel spins'. The list leaves out further states, from +3.8 up."]}}